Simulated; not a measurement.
{"formula": "LaRh2GaSn", "space_group": "P4/nmm", "property": "Bader charges", "method": {"name": "r²SCAN, with Bader's analysis of the density", "program": "our DFT code", "known_error": "In our tests on over 100 crystals, our DFT code's and VASP's mean charges of an element differed by 0.01 e in the median, and by about 0.3 e at most, in perchlorates, where our DFT code's match a calculation with all the electrons."}, "notes": ["Sites are numbered by element in the order of the structure's list, and are given only where an element's atoms differ by 0.05 e or more.", "A Bader charge is not an oxidation state: in a salt it's usually smaller, and in an alloy it also counts how the atoms share the space.", "Our own script averages the atoms' charges, and gives any maximum of the density on a bond between two like atoms of a non-metal or metalloid to those atoms.", "Electrons between the atoms, as in an electride, count as an atom's unless the density has a maximum there.", "The values leave out spin–orbit coupling."], "structure": {"origin_choice": 2, "cell": {"a": 4.446, "c": 10.32}, "sites": [["La", "2c", 0.25, 0.25, 0.2549], ["Rh", "2a", 0.75, 0.25, 0], ["Rh", "2c", 0.25, 0.25, 0.6094], ["Ga", "2b", 0.75, 0.25, 0.5], ["Sn", "2c", 0.25, 0.25, 0.8637]], "relaxed_in": "r²SCAN", "starting_structure": "a calculated one from the Open Quantum Materials Database"}, "values": {"mean_charges_e": {"La": 1.6, "Rh": -0.99, "Ga": 0.21, "Sn": 0.16}, "charges_of_unlike_sites_e": {"Rh1": -0.82, "Rh2": -1.15}, "mean_basin_volumes_Å3": {"La": 22.0, "Rh": 21.9, "Ga": 15.5, "Sn": 20.6}}, "ground_state": {"method": "r²SCAN", "program": "our DFT code", "energy_above_hull_meV_per_atom": 33, "magnetic_order": "none"}, "run_times": {"this_property": ["Our DFT code, r²SCAN single point with Bader charges (10 atoms, 432 k-points): 27 s on 4 vCPUs (AMD EPYC)."]}}